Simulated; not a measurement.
{"formula": "Y3Mg3Au2Zn", "space_group": "P-62m", "property": "orbital make-up of the electronic states", "method": {"name": "r²SCAN, with Löwdin's projections of the states", "program": "our DFT code", "known_error": "In our tests on 61 crystals, our DFT code and VASP agreed within 0.05 eV on a centre and 1 point on a share nine times in ten, but another choice of orbitals often changes a share by 10 to 60% of itself, and typically moves a centre by 0.1 eV, or by 0.3 for an early metal's d and 0.7 for a metal's p."}, "notes": ["Our DFT code projects the states on free atoms' orbitals, made orthogonal by Löwdin's method, and our own script averages over energy, so counts and shares are approximate.", "A shell's centre is the mean energy of the middle 80% of its filled states, over all its element's atoms, and its marks are the means around their 10% and 90% points. Its count includes its share of the bonds, so a formally empty shell has one too.", "In our tests against measurement (in arXiv:1505.05245 and arXiv:2007.11150), r²SCAN put the d states of Zn and Cd 1.6 to 3.2 eV too high.", "Energies are from the Fermi level, and states are counted down to −12 eV, or −17 for Y 4d and Zn 3d. A shell may have gaps between its marks, so its centre is a mean and needn't be a level. Weight in a distant band can pull a mark far out, and the centre too.", "Densities of states are of both spins, and are converged to about 5%, except beside narrow peaks and in dips. Those at the Fermi level are averaged over about 0.1 eV, so beside a steep edge they take in its tail.", "The d shell of Y is wide enough to take in part of the neighbours' states, so its weight in the filled states and at the Fermi level can be too high.", "These states are calculated without spin–orbit coupling, which would split Au 5d."], "caution": "Some of these results are doubtful; see the notes after them.", "structure": {"cell": {"a": 7.623, "c": 4.042}, "sites": [["Y", "3f", 0.4139, 0, 0], ["Mg", "3g", 0.7554, 0, 0.5], ["Au", "2d", "1/3", "2/3", 0.5], ["Zn", "1a", 0, 0, 0]], "relaxed_in": "r²SCAN", "starting_structure": "a calculated one from the Open Quantum Materials Database"}, "values": {"filled_shells": {"Y 4d": {"electrons_per_atom": 2.3, "centre_eV": -1.92, "lower_mark_eV": -5.2, "upper_mark_eV": -0.2}, "Au 5d": {"electrons_per_atom": 9.6, "centre_eV": -5.09, "lower_mark_eV": -5.4, "upper_mark_eV": -4.7}, "Zn 3d": {"electrons_per_atom": 10.0, "centre_eV": -7.45, "lower_mark_eV": -7.5, "upper_mark_eV": -7.4}}, "states_at_the_fermi_level_per_eV_per_atom": 0.68, "mean_states_per_eV_per_atom_in_ranges_from_the_fermi_level": {"−1.5 to 0 eV": 0.55, "−0.3 to 0 eV": 0.64, "0 to 0.3 eV": 0.73, "0 to 1.5 eV": 0.64}, "shares_at_the_fermi_level_percent": {"Y 4d": 56, "Au 5d": 2, "the rest": 42}, "states_at_the_fermi_level_per_eV_per_atom_of_its_element": {"Y 4d": 1.14, "Au 5d": 0.058, "Zn 3d": 0.007}}, "ground_state": {"method": "r²SCAN", "program": "our DFT code", "energy_above_hull_meV_per_atom": 0, "magnetic_order": "none"}, "notes_on_the_results": {"notes": ["Within 1.5 eV of the Fermi level the density of states, per eV and atom and averaged over about 0.1 eV, is highest (0.94) at +1.40 eV. Within 1.5 eV of the Fermi level it is lowest (0.25) at the lower end of that range.", "The rest of the states lies in shells that aren't named, such as most elements' outer s, or in no orbital, as between the atoms. At the Fermi level it is so large that the named shells are a poor description. Most metals' empty p shells aren't projected on, so their neighbours' counts and shares take in part of that weight."]}, "run_times": {"this_property": ["Our DFT code, r²SCAN single point with density of states (9 atoms, 324 k-points, 1,600-point k-mesh for the density of states): 22 s on 16 vCPUs (AMD EPYC)."]}}